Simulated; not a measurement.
{"material": "amorphous SiO₂/largely crystalline HfO₂ with an oxide layer of 50% Ca and 50% La, at 3.6×10¹⁴ cations/cm²", "family": "thinner and thicker dipole layers between amorphous silica and largely crystalline hafnia", "design": {"dopant": "Ca", "codopant": "La", "share": 50, "cations": 4}, "added_cations_1e14_per_cm2": {"Ca": 1.81, "La": 1.81}, "method": "Learned potentials made this structure. NEP89 quenched the two films, and PET-MAD relaxed them, and then, with every mass set to 25 u, melted the middle of the stack at 5000 K, held it at 3200 K for 4.5 ps, cooled it to 1400 K in 9 ps and then to 100 K, and relaxed it. r²SCAN at 500 eV (PAW, Γ point, dipole correction) then relaxed it for up to 12 steps, towards 0.12 eV/Å. Atoms tagged 0 stayed where the potentials put them, and those tagged 2 moved as one body. The undoped stacks' and crystalline oxides' values were calculated beforehand in the DFT code, with the same PAW files. A threshold shift is the vacuum step of a blank, which is the same stack with a layer of HfO₂, less this stack's. The blank's layer has as many cations as this one. What HSE06 adds to the blank is taken from a blank with eight. No cell was tested for whether bonds still join the silica to the hafnia.", "check_against_measurements": "At this dose the method failed its check. With La, Al and Y, mean shifts from the blank were 0.165 V off, where predicting no shift gives 0.166, though the three came out in the measured order. From the stack with no layer, which wasn't the check's zero, they were 0.05 V off. The measured values were interpolated or scaled from other doses, and the other elements and quantities are unchecked at this one. No measured shift was compared for Ca. Measured with La alone, in other stacks: −55 mV for each 10¹⁴/cm² (Suarez-Segovia et al., IEEE Electron Device Letters), and −0.35 V from a cap of unknown dose (Sato et al., VLSI Symposium 2008).", "limits": "There is no silicon channel, gate metal or fixed charge, and the layer was put at the interface by hand. The potentials have no explicit long-range electrostatics. PET-MAD's energies favour large dipoles more than r²SCAN's do, so it probably exaggerates differences between layers. The slab's free faces can set its gap. The melt's height is fixed by an assumed volume for each oxide, which the added thickness mostly repeats.", "note": "This is one small glass. Its step scatters from glass to glass by 0.6 to 1.2 V, depending on the layer, so only the mean of many is a prediction. A state's shares are as the DFT code divides it among the atoms, and another division would give other shares.", "zero_of_the_shifts": "The blank only adds HfO₂ to HfO₂, which should shift nothing, yet its vacuum step lies 0.21 ± 0.05 V from that of the stack with no layer, for an unknown cause. So the zero of these shifts is unsure by about that much, and those from the blank were mostly more negative than the measured ones.", "threshold_shift_of_all_cells_V": {"mean": -0.35, "standard_error": 0.078, "cells": 127, "mean_from_the_stack_with_no_layer": -0.136}, "r2SCAN": {"vacuum_step_hafnia_less_silica_eV": -1.264, "slab_gap_eV": 4.175, "highest_filled_state_shares": {"Si": 0.03, "O": 0.94, "Hf": 0.0, "Ca": 0.01, "La": 0.01}, "lowest_empty_state_shares": {"Si": 0.0, "O": 0.4, "Hf": 0.6, "Ca": 0.0, "La": 0.0}, "threshold_shift_V": -0.479, "largest_force_left_eV_per_angstrom": 0.1, "dopants": {"Ca": {"effective_coordination_number": 6.03, "oxygen_bond_angstrom": 2.413, "share_of_its_oxygens_on_Si": 0.57, "share_of_its_oxygens_on_Hf": 0.79}, "La": {"effective_coordination_number": 4.44, "oxygen_bond_angstrom": 2.366, "share_of_its_oxygens_on_Si": 0.33, "share_of_its_oxygens_on_Hf": 0.78}}, "Si_O_Si_bridges": 43, "oxygens_on_one_Si": 10, "O_O_bonds": 0}, "structure_from_the_learned_potentials": {"cell_angstrom": [10.5, 10.5, 28.0], "elements": "Si O O O O O O Si O Si O O Si O Si Si O O O O O O O Si O Si Si Si O Si O O Si O Si O O O Si Si O O O O O O Si Si O O O O O O Si Si O O O O O Si Si O O O O Si O Si O Si O Hf Hf O Hf Hf Hf O O Hf Hf O O Hf Hf O Hf O O O O O O O Hf O Hf Hf O O O Hf O O O O O O Hf O O Hf O O O Hf O O O Hf O O O Hf O Hf O O O O O O O Hf Hf O Hf Hf O O O O Ca Ca O La O La O O O", "tags": "000101010101000101100110101010011100000101101001111000110010110010111110122221212221221211212122211112212211221111111222222112211121212112212111111111111", "positions_angstrom": [[4.192, 7.309, 6.459], [10.113, 2.678, 7.135], [5.676, 0.878, 5.337], [3.083, 4.944, 12.118], [7.445, 2.252, 6.842], [4.193, 7.193, 12.752], [2.158, 2.069, 6.614], [5.508, 7.538, 13.71], [2.629, 6.923, 6.232], [0.903, 2.043, 12.66], [1.363, 6.406, 8.56], [2.259, 7.145, 10.928], [7.486, 5.762, 8.793], [6.693, 7.176, 8.68], [5.198, 10.013, 6.156], [8.319, 1.066, 10.572], [8.448, 8.192, 6.592], [7.772, 5.338, 10.287], [8.567, 7.793, 11.011], [10.499, 6.681, 6.192], [5.989, 3.708, 5.469], [3.518, 2.799, 10.713], [0.222, 8.438, 9.74], [3.377, 1.341, 7.409], [8.36, 0.968, 14.909], [1.363, 6.176, 6.932], [9.943, 0.876, 15.252], [5.959, 2.256, 6.219], [4.944, 0.101, 12.6], [1.162, 3.162, 7.295], [6.44, 9.789, 7.177], [8.65, 5.531, 12.552], [0.958, 7.005, 9.979], [9.457, 10.412, 10.972], [8.837, 1.728, 7.44], [5.156, 6.067, 6.1], [8.263, 9.516, 8.996], [6.666, 4.734, 7.839], [5.213, 7.354, 9.297], [9.277, 4.272, 13.345], [4.788, 8.552, 5.553], [2.41, 2.63, 13.122], [4.623, 6.172, 10.26], [4.737, 2.256, 7.319], [6.928, 0.177, 11.004], [1.644, 3.34, 8.851], [6.424, 5.077, 6.245], [5.809, 9.606, 11.615], [9.102, 4.816, 16.734], [10.405, 3.304, 12.7], [8.293, 2.283, 11.567], [8.926, 6.031, 8.11], [8.643, 1.626, 9.047], [3.774, 10.405, 6.825], [3.602, 3.393, 12.204], [8.866, 6.201, 11.133], [4.245, 7.67, 8.057], [7.83, 5.786, 5.745], [5.257, 8.692, 10.329], [1.404, 4.589, 6.609], [4.006, 5.31, 14.99], [9.27, 9.02, 10.186], [8.938, 6.659, 6.599], [8.978, 0.225, 6.827], [0.446, 1.014, 13.874], [2.813, 1.052, 8.906], [10.41, 5.989, 10.694], [2.235, 2.204, 9.905], [1.196, 1.671, 11.081], [3.573, 6.395, 11.515], [4.982, 3.274, 13.011], [8.029, 9.513, 7.385], [4.927, 8.279, 15.059], [9.639, 1.595, 22.236], [4.391, 9.429, 21.135], [0.892, 7.99, 22.66], [6.14, 1.594, 22.237], [7.955, 2.825, 16.156], [9.639, 6.845, 22.235], [4.502, 9.521, 18.977], [2.641, 8.312, 20.843], [7.889, 9.432, 21.138], [2.641, 6.842, 22.232], [4.361, 4.318, 18.95], [0.887, 5.549, 22.602], [0.89, 4.178, 21.134], [9.731, 5.514, 18.558], [7.885, 5.551, 22.609], [0.668, 8.371, 17.247], [7.656, 1.853, 17.908], [7.891, 2.744, 22.662], [4.448, 1.564, 18.337], [6.14, 3.064, 20.847], [3.239, 10.06, 16.635], [7.891, 7.993, 22.663], [4.39, 7.99, 22.661], [7.889, 4.181, 21.137], [3.287, 2.633, 15.826], [5.648, 4.428, 14.71], [6.243, 0.585, 18.553], [9.241, 7.423, 17.484], [2.64, 3.062, 20.842], [4.388, 2.741, 22.661], [4.538, 8.353, 17.093], [7.885, 0.302, 22.611], [9.628, 0.342, 20.652], [2.358, 4.838, 17.132], [6.347, 6.18, 14.045], [0.893, 2.74, 22.66], [2.636, 0.338, 20.65], [2.559, 6.087, 18.619], [7.858, 4.774, 19.064], [6.484, 7.319, 17.378], [2.794, 0.14, 18.505], [4.452, 6.801, 18.523], [0.741, 6.96, 18.773], [10.024, 2.224, 16.203], [0.891, 9.428, 21.134], [9.639, 8.316, 20.847], [6.135, 0.341, 20.651], [0.887, 0.299, 22.604], [4.39, 4.179, 21.134], [2.637, 5.587, 20.65], [0.585, 7.146, 15.646], [6.127, 2.303, 15.261], [6.14, 6.842, 22.236], [6.134, 5.59, 20.649], [6.048, 5.48, 18.378], [10.25, 10.095, 16.279], [8.209, 8.092, 15.16], [4.391, 0.299, 22.606], [0.781, 4.377, 19.067], [6.141, 8.315, 20.848], [0.987, 9.719, 18.858], [9.628, 5.591, 20.65], [3.179, 3.055, 17.721], [7.716, 8.77, 16.93], [9.64, 3.066, 20.847], [2.64, 1.592, 22.234], [9.274, 6.473, 15.5], [4.39, 5.548, 22.605], [6.035, 10.003, 16.826], [2.588, 7.74, 17.303], [8.018, 3.68, 14.177], [10.001, 1.17, 18.449], [6.929, 1.672, 13.089], [7.805, 9.7, 18.852], [4.378, 0.718, 14.934], [6.371, 4.444, 16.66], [1.975, 4.605, 14.909], [1.747, 1.813, 18.234], [10.237, 5.118, 14.337], [6.388, 8.515, 12.722]]}, "structure_after_r2SCAN": {"cell_angstrom": [10.5, 10.5, 28.0], "elements": "Si O O O O O O Si O Si O O Si O Si Si O O O O O O O Si O Si Si Si O Si O O Si O Si O O O Si Si O O O O O O Si Si O O O O O O Si Si O O O O O Si Si O O O O Si O Si O Si O Hf Hf O Hf Hf Hf O O Hf Hf O O Hf Hf O Hf O O O O O O O Hf O Hf Hf O O O Hf O O O O O O Hf O O Hf O O O Hf O O O Hf O O O Hf O Hf O O O O O O O Hf Hf O Hf Hf O O O O Ca Ca O La O La O O O", "tags": "000101010101000101100110101010011100000101101001111000110010110010111110122221212221221211212122211112212211221111111222222112211121212112212111111111111", "positions_angstrom": [[4.192, 7.309, 6.459], [10.113, 2.678, 7.135], [5.676, 0.878, 5.337], [3.135, 4.986, 12.102], [7.445, 2.252, 6.842], [4.225, 7.272, 12.687], [2.158, 2.069, 6.614], [5.591, 7.63, 13.575], [2.629, 6.923, 6.232], [0.978, 2.09, 12.591], [1.363, 6.406, 8.56], [2.271, 7.178, 10.913], [7.486, 5.762, 8.793], [6.693, 7.176, 8.68], [5.198, 10.013, 6.156], [8.333, 1.096, 10.561], [8.448, 8.192, 6.592], [7.778, 5.36, 10.298], [8.587, 7.823, 10.997], [10.499, 6.681, 6.192], [5.989, 3.708, 5.469], [3.566, 2.857, 10.636], [0.239, 8.478, 9.721], [3.377, 1.341, 7.409], [8.398, 1.001, 14.838], [1.363, 6.176, 6.932], [9.981, 0.964, 15.138], [5.959, 2.256, 6.219], [4.921, 0.205, 12.496], [1.162, 3.162, 7.295], [6.44, 9.789, 7.177], [8.768, 5.632, 12.56], [0.969, 7.043, 9.961], [9.448, 10.43, 10.978], [8.837, 1.728, 7.44], [5.156, 6.067, 6.1], [8.263, 9.516, 8.996], [6.666, 4.734, 7.839], [5.213, 7.354, 9.297], [9.418, 4.326, 13.261], [4.788, 8.552, 5.553], [2.492, 2.66, 13.046], [4.64, 6.165, 10.247], [4.737, 2.256, 7.319], [6.906, 0.275, 10.913], [1.644, 3.34, 8.851], [6.424, 5.077, 6.245], [5.784, 9.71, 11.518], [9.278, 4.977, 16.562], [10.515, 3.374, 12.555], [8.367, 2.314, 11.551], [8.926, 6.031, 8.11], [8.643, 1.626, 9.047], [3.774, 10.405, 6.825], [3.666, 3.428, 12.13], [8.889, 6.241, 11.104], [4.245, 7.67, 8.057], [7.83, 5.786, 5.745], [5.237, 8.734, 10.268], [1.404, 4.589, 6.609], [4.239, 5.462, 14.946], [9.283, 9.047, 10.176], [8.938, 6.659, 6.599], [8.978, 0.225, 6.827], [0.485, 1.072, 13.78], [2.813, 1.052, 8.906], [10.426, 6.018, 10.656], [2.269, 2.222, 9.882], [1.262, 1.652, 11.042], [3.595, 6.443, 11.483], [5.056, 3.343, 12.914], [8.029, 9.513, 7.385], [5.064, 8.363, 14.93], [9.834, 1.8, 22.029], [4.586, 9.633, 20.928], [1.087, 8.194, 22.452], [6.335, 1.798, 22.029], [8.068, 3.016, 16.07], [9.834, 7.049, 22.028], [4.676, 9.729, 18.785], [2.836, 8.517, 20.635], [8.084, 9.636, 20.931], [2.835, 7.046, 22.025], [4.537, 4.512, 18.735], [1.082, 5.754, 22.394], [1.085, 4.383, 20.926], [9.92, 5.7, 18.35], [8.08, 5.756, 22.401], [0.882, 8.512, 17.028], [7.786, 2.051, 17.802], [8.086, 2.948, 22.455], [4.587, 1.752, 18.075], [6.335, 3.269, 20.64], [3.325, 10.192, 16.465], [8.086, 8.198, 22.456], [4.584, 8.195, 22.454], [8.083, 4.386, 20.929], [3.324, 2.807, 15.679], [5.82, 4.552, 14.552], [6.38, 0.744, 18.348], [9.426, 7.577, 17.243], [2.835, 3.266, 20.634], [4.583, 2.945, 22.454], [4.721, 8.509, 16.933], [8.08, 0.507, 22.404], [9.823, 0.547, 20.444], [2.499, 5.029, 16.932], [6.476, 6.287, 13.808], [1.087, 2.945, 22.453], [2.83, 0.542, 20.443], [2.746, 6.27, 18.414], [8.047, 4.963, 18.869], [6.699, 7.522, 17.222], [2.946, 0.342, 18.319], [4.644, 6.993, 18.356], [0.929, 7.148, 18.561], [10.095, 2.321, 16.056], [1.085, 9.633, 20.927], [9.834, 8.521, 20.64], [6.33, 0.546, 20.444], [1.082, 0.504, 22.396], [4.585, 4.384, 20.926], [2.832, 5.792, 20.442], [0.75, 7.337, 15.378], [6.224, 2.464, 15.185], [6.335, 7.046, 22.028], [6.329, 5.795, 20.442], [6.244, 5.69, 18.187], [10.286, 10.19, 16.171], [8.34, 8.215, 14.932], [4.585, 0.504, 22.399], [0.992, 4.578, 18.867], [6.336, 8.52, 20.64], [1.174, 9.869, 18.656], [9.822, 5.796, 20.443], [3.269, 3.251, 17.568], [7.925, 8.984, 16.683], [9.834, 3.271, 20.64], [2.835, 1.797, 22.026], [9.448, 6.635, 15.29], [4.584, 5.753, 22.398], [6.186, 10.157, 16.626], [2.783, 7.847, 17.06], [8.152, 3.718, 14.056], [10.115, 1.254, 18.26], [7.012, 1.703, 13.058], [7.993, 9.906, 18.632], [4.43, 0.921, 14.826], [6.602, 4.646, 16.478], [2.165, 4.833, 14.718], [1.859, 1.982, 18.072], [10.392, 5.139, 14.253], [6.418, 8.645, 12.599]]}, "run_times": ["melt and quench of 2 cells with the learned potential PET-MAD, 64 runs (153 atoms): 2,078 to 5,791 s each on 4 vCPUs (AMD EPYC, Intel Xeon).", "r²SCAN relaxation, 127 runs (153 atoms): 92 to 796 s each on 16 vCPUs (AMD EPYC, Intel Xeon).", "HSE06 single point, 4 runs (153 atoms): 467 to 1,190 s each on 16 vCPUs (AMD EPYC, Intel Xeon)."]}